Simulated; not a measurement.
{"formula": "Pd3Au5", "space_group": "Cmmm", "property": "plasma frequency and Fermi velocity", "method": {"name": "r²SCAN", "program": "The DFT code and BoltzTraP2 26.3.1", "known_error": "In our tests on 28 metals, its plasma frequencies missed the measured ones by 13% in the median and were mostly too high, most of all in the magnets Fe and FeSn, at 1.7 and 2.6 times the measured."}, "notes": ["BoltzTraP2 interpolated the bands from 4852 irreducible k-points. The sums over the Fermi surface are at 300 K, without spin–orbit coupling. The plasma frequency is Drude's, unscreened. All electrons are taken to have one mean free path λ, which isn't calculated. Correlations that make electrons heavier are left out."], "structure": {"cell": {"a": 7.935, "b": 8.164, "c": 4.072}, "sites": [["Pd", "2a", 0, 0, 0], ["Pd", "4j", 0, 0.2522, 0.5], ["Au", "2b", 0.5, 0, 0], ["Au", "4e", 0.25, 0.25, 0], ["Au", "4h", 0.2435, 0, 0.5]], "relaxed_in": "r²SCAN", "starting_structure": "a calculated one from the Alexandria database"}, "values": {"plasma_frequency_eV": 6.5, "rms_fermi_velocity_1e5_m_per_s": 9.04, "resistivity_times_mean_free_path_1e-16_ohm_m2": 11.0, "lowest_plasma_frequency_eV": 6.37, "highest_plasma_frequency_eV": 6.57, "resistivity_times_mean_free_path_along_best_axis_1e-16_ohm_m2": 10.6, "resistivity_times_mean_free_path_along_worst_axis_1e-16_ohm_m2": 11.7}, "ground_state": {"method": "r²SCAN", "program": "dft", "energy_above_hull_meV_per_atom": 10, "magnetic_order": "none"}, "notes_on_the_results": {"notes": ["The plasma frequency is 6.57 eV along c, 6.55 along b and 6.37 along a, with a root mean square of 6.50. On their own k-mesh, these sums have 0.33 states per eV and atom at the Fermi level.", "The resistivity times λ is 10.6 × 10⁻¹⁶ Ω m² along b, 10.9 along c and 11.7 along a, with a harmonic mean of 11.0."]}, "run_times": {"this_property": ["r²SCAN single point with band energies (8 atoms, 350 k-points, bands at 97 k-points): 23 s on 4 vCPUs (AMD EPYC).", "r²SCAN single point with band energies, 13 runs (8 atoms, 350 k-points): from 14 s (bands at 258 k-points) to 23 s (bands at 970 k-points) on 16 vCPUs (AMD EPYC), summing to 3.7 min.", "BoltzTraP2, band interpolation and Boltzmann transport, 4 runs (8 atoms): from 16 s (8 bands, 97 irreducible k-points) to 33 s (8 bands, 1,782 irreducible k-points) on 4 vCPUs (Intel Xeon), summing to 84 s.", "BoltzTraP2, band interpolation and Boltzmann transport (8 atoms, 8 bands, 4,852 irreducible k-points): 77 s on 32 vCPUs (AMD EPYC).", "Together these used 1.8 vCPU-hours."]}}